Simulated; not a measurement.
{"formula": "Ba2(OH)2BrCl", "space_group": "P3m1", "property": "spin–orbit splittings at the band edges", "method": {"name": "r²SCAN with spin–orbit coupling", "program": "dft", "known_error": "In our tests on 11 semiconductors with no atom heavier than tellurium, r²SCAN's split-off energies were typically 5% under the measured ones (in Carrier and Wei, arXiv:cond-mat/0403409), while its gaps are usually too narrow, and its spin splittings have had only one test against measurement (Sakano et al., arXiv:1205.3005)."}, "notes": ["The bands, and so the gap, were made self-consistent with spin–orbit coupling, with no atom moved.", "The remaining notes are on the crystal's structure and ground state.", "The gap in r²SCAN is typically 20 to 30% too narrow, by our tests."], "structure": {"cell": {"a": 4.464, "c": 10.625}, "sites": [["Ba", "1a", 0, 0, 0], ["Ba", "1b", "1/3", "2/3", 0.4833], ["O", "1c", "2/3", "1/3", 0.4206], ["O", "1c", "2/3", "1/3", 0.9371], ["H", "1c", "2/3", "1/3", 0.3296], ["H", "1c", "2/3", "1/3", 0.8461], ["Br", "1a", 0, 0, 0.6849], ["Cl", "1b", "1/3", "2/3", 0.1827]], "relaxed_in": "r²SCAN", "starting_structure": "a calculated one from the Open Quantum Materials Database"}, "values": {"r²SCAN_gap_without_the_coupling_eV": 5.12, "r²SCAN_gap_with_the_coupling_eV": 5.04, "valence_top_at": "Γ", "conduction_bottom_at": "Γ", "valence_spin_splitting_meV": 0, "valence_spin_splitting_coefficient_α_eV_Å": "under 0.05", "conduction_spin_splitting_meV": 0, "conduction_spin_splitting_coefficient_α_eV_Å": "under 0.05"}, "ground_state": {"method": "r²SCAN", "program": "dft", "energy_above_hull_meV_per_atom": 13, "magnetic_order": "none"}, "notes_on_the_results": {"notes": ["Without the coupling, neither edge is a threefold level that lies clear of the other bands, so no split-off energy is given.", "Spins at the valence edge: the band's two branches lie within 1 meV of each other. Near Γ they have no splitting that is linear in k, or one with a coefficient under 0.05 eV Å.", "Spins at the conduction edge: the band's two branches lie within 1 meV of each other. Near Γ they have no splitting that is linear in k, or one with a coefficient under 0.05 eV Å. The fit gives about 0.010, which is too small to be resolved here."]}, "run_times": {"this_property": ["r²SCAN+SOC single point with band energies (8 atoms, 75 k-points, with a search for the band edges over many further k-points): 29 s on 16 vCPUs (Intel Xeon)."]}}